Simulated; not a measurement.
{"formula": "TiVMoPt", "space_group": "F-43m", "property": "magnetic ordering temperature, exchange couplings and magnons", "method": {"name": "r²SCAN linear response, with a classical Monte Carlo", "program": "The DFT code and UppASD 6.0.2"}, "notes": ["The spins are turned slightly, with all the electrons free to relax, and the energy is mapped on E = −Σ J e·e over pairs of unit vectors, so a positive J favours parallel spins.", "The Curie–Weiss temperature is much rougher than an ordering temperature, and can have the wrong sign where couplings compete.", "A coupling's neighbours are the number of such pairs that an atom of its first site has, on average.", "The values leave out spin–orbit coupling.", "The remaining notes are on the crystal's structure and ground state.", "r²SCAN can give a metal moments that are too large, or that the real one lacks, and can choose the wrong order."], "caution": "Some of these results are doubtful; see the notes after them.", "values": {"curie_temperature_K": 321, "mean_field_temperature_K": 373, "curie_weiss_temperature_K": 373, "model_keeps_the_order": true, "magnon_bandwidth_meV": 284, "spin_wave_stiffness_meV_Å2": 1000, "exchange_stiffness_pJ_per_m": 6.8, "mean_spins_with_what_they_induce_μB": {"V": 1.01}, "chief_couplings": [{"pair": "V–V", "distance_Å": 4.38, "neighbours": 12, "J_meV": 7.04}, {"pair": "V–V", "distance_Å": 6.19, "neighbours": 6, "J_meV": -4.11}, {"pair": "V–V", "distance_Å": 7.59, "neighbours": 24, "J_meV": 0.86}, {"pair": "V–V", "distance_Å": 8.76, "neighbours": 12, "J_meV": 0.77}, {"pair": "V–V", "distance_Å": 9.79, "neighbours": 24, "J_meV": 0.35}]}, "structure": {"cell": {"a": 6.194}, "sites": [["Ti", "4a", 0, 0, 0], ["V", "4b", 0.5, 0.5, 0.5], ["Mo", "4c", 0.25, 0.25, 0.25], ["Pt", "4d", 0.75, 0.75, 0.75]], "relaxed_in": "r²SCAN", "starting_structure": "a calculated one from the Alexandria database"}, "ground_state": {"method": "r²SCAN", "program": "dft", "energy_above_hull_meV_per_atom": 91, "magnetic_order": "ferromagnetic"}, "notes_on_the_results": {"notes": ["In this calculation it is a metal. The moments on Mo (0.29 μB) and Pt (0.17 μB) count as induced, and not as spins. Induced moments are by Hirshfeld's partitioning.", "All of one atom's couplings add up to: V +96.4 meV. The model fades them out between 12 and 24 Å, and each sum is of the faded ones, though the chief couplings are given whole.", "In the model this order is stable against every small turn, so no spiral, canting or other order lies lower.", "Moments this small change their size as they turn, which the model leaves out, so the temperatures may be wrong by a factor of two or more.", "The magnons are from linear spin-wave theory without anisotropy. The higher magnons would be broadened by the electrons' spin flips. The model holds these small moments at a fixed size, so its magnons may be far off.", "The response is on a k-mesh of 1,331 points, with a smearing of 0.1 eV.", "A metal's distant couplings converge slowly. In our test on 142 metals of up to 16 atoms, by the force theorem, a k-mesh 1.5 times as fine, with the couplings faded out by 36 Å, changed the mean-field temperature by a median 1%. It changed those stiffnesses and magnon speeds that we would give as values by a median 3%, and one in ten by over 14%, and it reversed the order's stability against small turns in 9 of the metals."]}, "run_times": {"this_property": ["r²SCAN single point (4 atoms, 6×6×6 k-mesh, spin-polarised, light settings): 6 s on 4 vCPUs (Intel Xeon).", "r²SCAN single point with exchange couplings (4 atoms, 11×11×11 k-mesh, spin-polarised): 3.6 min on 8 vCPUs (Intel Xeon).", "UppASD, classical Heisenberg Monte Carlo temperature scan with the model's ground state and spin waves (1 spin and 479 couplings per cell, supercells of some thousands of spins): 7.1 min on 2 vCPUs (AMD EPYC).", "Together these used 44 vCPU-minutes."]}}